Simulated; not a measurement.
{"formula": "Hg2CdSeS2", "space_group": "Cmc2_1", "property": "Seebeck coefficient against doping and temperature", "of": {"carriers": "electrons"}, "method": {"name": "Boltzmann equation at a constant relaxation time, on r²SCAN's bands with spin–orbit coupling and without rVV10", "program": "The DFT code and BoltzTraP2 26.3.1", "known_error": "In our tests on 18 doped crystals with gaps under 1 eV in r²SCAN, it missed 76 measured coefficients by 24 μV/K in the median, and nine in ten by under 100."}, "notes": ["BoltzTraP2 interpolated the bands from 105 k-points that symmetry leaves distinct, and misses further points near the edges by about 2 meV.", "The undoped values hang on the gap, and the coefficient above all on the assumption that electrons and holes have the same relaxation time. At 300 K they hold only for a perfect crystal, since a real one's defects can outnumber so few carriers.", "Each mass is that of one parabolic band with as many electrons and the same conductivity or Seebeck coefficient. Those are of the electrons alone, and count the undoped crystal's own among them.", "The values without an axis are for grains of all orientations side by side.", "While one sign of carrier conducts, the coefficient depends on how the relaxation time changes with energy, and not on its length. The second set of values has scattering in proportion to the density of states, which in doped crystals missed measurements by more, nearly always falling short, and sometimes had the wrong sign.", "Doping only moves the Fermi level in the static crystal's bands, which is crude at 10²¹ per cm³. Phonon drag and polarons are left out, and whether the crystal can be so doped or so heated isn't calculated."], "caution": "Some of these results are doubtful; see the notes after them.", "values": {"net_doping_per_cm3": [1e+18, 1e+19, 1e+20, 1e+21], "seebeck_coefficient_microvolt_per_K": {"300 K": [-127, -45, null, null], "600 K": [-187, -90, null, null], "900 K": [-143, -125, null, null]}, "seebeck_coefficient_with_scattering_by_density_of_states_microvolt_per_K": {"300 K": [-68, -7, null, null], "600 K": [-122, -22, null, null], "900 K": [-102, -45, null, null]}, "seebeck_coefficient_by_axis_microvolt_per_K": {"a": {"300 K": [-127, -45, null, null], "600 K": [-186, -89, null, null], "900 K": [-141, -124, null, null]}, "b": {"300 K": [-126, -44, null, null], "600 K": [-184, -88, null, null], "900 K": [-140, -123, null, null]}, "c": {"300 K": [-128, -46, null, null], "600 K": [-190, -91, null, null], "900 K": [-149, -127, null, null]}}, "conductivity_over_relaxation_time_1e18_per_ohm_m_s": {"300 K": [0.46, 2.8, null, null], "600 K": [0.48, 2.7, null, null], "900 K": [1.1, 2.6, null, null]}, "conductivity_over_relaxation_time_by_axis_1e18_per_ohm_m_s": {"a": {"300 K": [0.44, 2.7, null, null], "600 K": [0.46, 2.5, null, null], "900 K": [1.1, 2.5, null, null]}, "b": {"300 K": [0.47, 2.8, null, null], "600 K": [0.49, 2.7, null, null], "900 K": [1.1, 2.6, null, null]}, "c": {"300 K": [0.47, 3.0, null, null], "600 K": [0.5, 2.8, null, null], "900 K": [1.2, 2.7, null, null]}}, "undoped_seebeck_coefficient_microvolt_per_K": {"300 K": -399, "600 K": -195, "900 K": -137}, "undoped_seebeck_coefficient_with_scattering_by_density_of_states_microvolt_per_K": {"300 K": -397, "600 K": -172, "900 K": -111}, "undoped_seebeck_coefficient_by_axis_microvolt_per_K": {"a": {"300 K": -399, "600 K": -192, "900 K": -134}, "b": {"300 K": -386, "600 K": -190, "900 K": -134}, "c": {"300 K": -412, "600 K": -202, "900 K": -143}}, "undoped_conductivity_over_relaxation_time_1e18_per_ohm_m_s": {"300 K": 0.0074, "600 K": 0.27, "900 K": 1.0}, "undoped_conductivity_over_relaxation_time_by_axis_1e18_per_ohm_m_s": {"a": {"300 K": 0.0071, "600 K": 0.25, "900 K": 0.95}, "b": {"300 K": 0.0077, "600 K": 0.27, "900 K": 1.0}, "c": {"300 K": 0.0075, "600 K": 0.27, "900 K": 1.0}}, "undoped_carriers_of_each_sign_per_cm3": {"300 K": 1.3e+16, "600 K": 6.3e+17, "900 K": 3.1e+18}, "fermi_level_above_the_conduction_band_bottom_eV": {"300 K": [0.06, 0.25, null, null], "600 K": [0.04, 0.23, null, null], "900 K": [0.08, 0.21, null, null]}, "conductivity_mass_in_electron_masses": {"300 K": [0.061, 0.099, null, null], "600 K": [0.075, 0.1, null, null], "900 K": [0.097, 0.11, null, null]}, "seebeck_mass_in_electron_masses": {"300 K": [0.049, 0.07, null, null], "600 K": [0.056, 0.074, null, null], "900 K": [0.069, 0.079, null, null]}, "highest_power_factor_over_relaxation_time_1e10_W_per_m_K2_s": {"300 K": 0.74, "600 K": 2.2, "900 K": 4.3}, "doping_at_that_power_factor_per_cm3": {"300 K": 9e+17, "600 K": 6e+18, "900 K": 3e+19}, "seebeck_coefficient_at_that_power_factor_microvolt_per_K": {"300 K": -132, "600 K": -109, "900 K": -90}, "with_a_coefficient_of_at_least_100_microvolt_per_K": {"highest_power_factor_over_relaxation_time_1e10_W_per_m_K2_s": {"900 K": 4.3}, "doping_at_that_power_factor_per_cm3": {"900 K": 2e+19}, "seebeck_coefficient_at_that_power_factor_microvolt_per_K": {"900 K": -100}}, "gap_of_these_bands_eV": 0.27}, "structure": {"cell": {"a": 12.642, "b": 7.3, "c": 6.891}, "sites": [["Hg", "8b", 0.1714, 0.1621, 0], ["Cd", "4a", 0, 0.3235, 0.4831], ["Se", "4a", 0, 0.3321, 0.8667], ["S", "8b", 0.1674, 0.1657, 0.371]], "relaxed_in": "r²SCAN+rVV10", "starting_structure": "a calculated one from the Alexandria database"}, "ground_state": {"method": "r²SCAN+rVV10", "program": "dft", "energy_above_hull_meV_per_atom": 43, "magnetic_order": "none"}, "notes_on_the_results": {"notes": ["The undoped crystal's own electrons and holes change the coefficient by 10 μV/K or more up to 10¹⁸ per cm³ at 600 K and up to 10¹⁸ at 900 K, and the second set's often at heavier doping and lower temperature too. Those values hang on the gap, and on giving electrons and holes the same relaxation time. r²SCAN usually makes a gap too narrow. HSE06 gives these bands a gap of 0.79 eV.", "The bands have a gap of 0.27 eV, against a gap of 0.29 eV without spin–orbit coupling.", "Within 0.3 eV of their bottom, the conduction bands have minima at Γ (one valley).", "A null Seebeck coefficient at one doping is where the Fermi level would lie over 0.5 eV beyond the gap, which wasn't calculated.", "The highest power factor is sought among the dopings of 10¹⁷ to 10²¹ per cm³ that give the coefficient the carriers' own sign, and leave the Fermi level within 0.5 eV of the gap. At 900 K its coefficient is under 100 μV/K in size, so the carriers' own conduction of heat would leave a poor thermoelectric.", "The remaining notes are on the crystal's structure and ground state.", "In r²SCAN+rVV10, a gap as narrow as this crystal's is often half the real one, or less."]}, "run_times": {"this_property": ["r²SCAN single point, 2 runs (12 atoms): 15 s (36 k-points) and 36 s (120 k-points) on 4 vCPUs (AMD EPYC).", "r²SCAN single point with band energies (12 atoms, 72 k-points, bands at 84 k-points): 19 s on 16 vCPUs (AMD EPYC).", "r²SCAN single point with band energies, 2 runs (12 atoms, 72 k-points, bands at 4 k-points): 21 to 22 s each on 4 vCPUs (AMD EPYC).", "r²SCAN+SOC single point with band energies, 4 runs (12 atoms, 72 k-points): from 41 s (bands at 30 k-points) to 60 s (bands at 58 k-points) on 16 vCPUs (AMD EPYC), summing to 3.1 min.", "BoltzTraP2, band interpolation and Boltzmann transport (12 atoms, 14 bands, 105 irreducible k-points): 10 s on 4 vCPUs (AMD EPYC).", "BoltzTraP2, band interpolation and search for valleys (12 atoms, 14 bands, 105 irreducible k-points): 8 s on 4 vCPUs (AMD EPYC).", "Together these used 62 vCPU-minutes."]}}